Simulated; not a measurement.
{"formula": "K4V(CN)6", "space_group": "P2_1/c", "property": "relaxed structure and formation energy", "method": {"name": "r²SCAN", "program": "dft", "known_error": "On compounds other than oxides and halides in our tests, it missed measured formation enthalpies by 0.06 eV per atom and volumes by 1.6% on average. Its competing phases and elements may have used any of our builds. Put on one zero, their energies agreed within 0.13 meV per atom in nine of ten, but about one magnetic run in fifty ended in another state."}, "notes": ["A learned potential took the relaxation's first steps, and DFT finished it. No distortion of lower symmetry was looked for, except any that an order of spins or orbitals brings, so the crystal may be unstable against one.", "The hull is built from a list of measured and predicted phases of these elements, in the same method. Most of those were relaxed by a learned potential and then loosely by DFT, which in a few left the potential's cell as it was.", "In our tests the cohesive energies of 22 transition metals missed by 0.4 eV per atom on average, and a compound carries its elements' errors in proportion.", "A label such as K1 counts that element's sites, in the structure's order.", "The formation energy is relative to bcc K, bcc V, graphite and N₂ molecules.", "Our list of phases has no other structure of this formula, so none was compared.", "r²SCAN can choose the wrong magnetic order, or give one to a crystal that really has none."], "caution": "Some of these results are doubtful; see the notes after them.", "structure": {"cell": {"a": 7.475, "b": 21.444, "c": 8.517, "beta": 106.53}, "sites": [["K", "4e", 0.196, 0.2488, 0.1749], ["K", "4e", 0.2243, 0.0487, 0.9325], ["K", "4e", 0.2303, 0.046, 0.4315], ["K", "4e", 0.3022, 0.6387, 0.2018], ["V", "4e", 0.321, 0.6252, 0.7044], ["C", "4e", 0.1323, 0.5942, 0.8329], ["C", "4e", 0.1351, 0.5922, 0.4831], ["C", "4e", 0.171, 0.7108, 0.6663], ["C", "4e", 0.4522, 0.5358, 0.7358], ["C", "4e", 0.4908, 0.1567, 0.9247], ["C", "4e", 0.4932, 0.1562, 0.5706], ["N", "4e", 0.0265, 0.5767, 0.9015], ["N", "4e", 0.032, 0.5721, 0.3635], ["N", "4e", 0.0779, 0.7444, 0.1433], ["N", "4e", 0.3854, 0.1708, 0.9972], ["N", "4e", 0.3913, 0.1699, 0.4435], ["N", "4e", 0.4785, 0.5138, 0.2488]], "relaxed_in": "r²SCAN", "before_relaxation": {"source": "a calculated one from the Materials Cloud three-dimensional crystals database, as copied in the data set Massive Atomic Diversity", "space_group": "P2_1/c", "cell": {"a": 7.398, "b": 21.289, "c": 8.441, "beta": 106.58}, "sites": [["K", "4e", 0.1958, 0.2471, 0.1748], ["K", "4e", 0.2243, 0.0487, 0.9322], ["K", "4e", 0.2288, 0.0463, 0.4315], ["K", "4e", 0.3014, 0.6387, 0.2013], ["V", "4e", 0.3226, 0.6242, 0.7049], ["C", "4e", 0.1361, 0.5941, 0.8315], ["C", "4e", 0.1383, 0.5922, 0.4865], ["C", "4e", 0.1735, 0.7083, 0.6673], ["C", "4e", 0.4508, 0.5362, 0.7355], ["C", "4e", 0.4927, 0.1559, 0.9226], ["C", "4e", 0.4949, 0.1554, 0.5734], ["N", "4e", 0.0283, 0.5765, 0.9016], ["N", "4e", 0.0326, 0.5724, 0.3641], ["N", "4e", 0.0801, 0.7459, 0.1444], ["N", "4e", 0.3865, 0.1709, 0.997], ["N", "4e", 0.3917, 0.1702, 0.4444], ["N", "4e", 0.4791, 0.5143, 0.2489]]}}, "values": {"formation_energy_eV_per_atom": -0.391, "energy_above_hull_meV_per_atom": 122, "cohesive_energy_eV_per_atom": 5.24, "band_gap_eV": 1.73, "gap_is_direct": false, "least_direct_gap_eV": 1.75, "density_g_per_cm3": 1.84, "volume_Å3_per_atom": 19.25, "magnetic_order": "ferrimagnetic", "kind_of_order_is_decided_in_this_method": false, "net_moment_μB_per_formula_unit": 1.5, "dimensions_of_bonding": 3, "is_polar": false, "nearest_neighbours_Å": {"C–N": 1.17, "V–C": 2.12, "K–N": 2.77}, "neighbours": {"K1": "6 N at 2.88 to 3.27 Å and 2 C at 3.29 and 3.32 Å [2 more C at 3.48 to 3.50 Å]", "K2": "6 N at 2.87 to 3.09 Å and 6 C at 3.07 to 3.22 Å", "K3": "6 N at 2.77 to 3.09 Å and 4 C at 3.09 to 3.19 Å", "K4": "6 N at 2.78 to 3.10 Å and 4 C (2 at 3.14, 1 at 3.16 and 1 at 3.18 Å) [1 more C at 3.36 Å]", "V": "6 C (2 at 2.12, 3 at 2.13 and 1 at 2.14 Å) [VC₆ octahedron]", "C1, C2, C5 and C6": "1 N at 1.17 Å, 1 V at 2.12 to 2.13 Å (N–C–V 176 to 179°) and 3 K at 3.07 to 3.32 Å", "C3": "1 N at 1.17 Å and 1 V at 2.13 Å (N–C–V 176°)", "C4": "1 N at 1.17 Å, 1 V at 2.14 Å (N–C–V 179°) and 4 K at 3.14 to 3.22 Å", "N1, N2, N4 and N5": "1 C at 1.17 Å and 4 K at 2.77 to 3.27 Å", "N3": "1 C at 1.17 Å and 3 K (1 at 2.78 and 2 at 2.90 Å)", "N6": "1 C at 1.17 Å and 5 K at 2.96 to 3.09 Å"}, "lowest_mixture_of_other_formulas": [{"formula": "K2CN2", "space_group": "C2/m", "share_of_atoms": 0.515, "formation_energy_eV_per_atom": -0.598, "structure_is_from": "the Materials Project"}, {"formula": "C", "share_of_atoms": 0.191}, {"formula": "KC2N3", "space_group": "P2_1/c", "share_of_atoms": 0.176, "formation_energy_eV_per_atom": -0.256, "structure_is_from": "the Materials Project"}, {"formula": "VN", "space_group": "P-6m2", "share_of_atoms": 0.118, "formation_energy_eV_per_atom": -1.355, "structure_is_from": "the Materials Project"}], "energy_above_that_mixture_meV_per_atom": 122}, "notes_on_the_results": {"notes": ["The lowest orders that were compared lie within 1 meV per magnetic atom of each other, so in this method the crystal would order only below about 10 K, if at all, unless other pairs of spins couple more strongly.", "The magnetic order is undecided, since the lowest states are too close to rank with confidence.", "The gap depends on the order: in r²SCAN and on the same k-points, another state, with opposed spins and no net moment, has a gap that is 0.18 eV wider.", "The band gap runs from the top of the valence bands at the zone-boundary point k = (0, 0, 0.5) in the majority spin to the bottom of the conduction bands at the zone-boundary point k = (0.5, 0.5, 0) in the other. The least direct gap within one spin lies at the zone-boundary point k = (0.5, 0.5, 0). Here k is in the reciprocal axes of the conventional cell.", "Without a U, the gap in r²SCAN of a compound with moments on an open d shell can be several times too narrow."]}, "run_times": {"relaxation_and_ground_state": ["The learned potential PET-OMat, first guess at the structure, which DFT may not use (68 atoms): 19 s on 4 vCPUs (AMD EPYC).", "r²SCAN single point, 22 runs: from 8 s (68 atoms, 6 k-points, light settings) to 2.4 min (136 atoms, 16 k-points, spin-polarised) on 16 vCPUs, summing to 14 min.", "r²SCAN relaxation (68 atoms, 10 k-points, spin-polarised, 5 steps): 49 s on 16 vCPUs (Intel Xeon).", "r²SCAN single point with band energies, 3 runs (68 atoms, 32 k-points, spin-polarised): from 1.9 min (bands at 54 k-points) to 6.5 min (bands at 44 k-points) on 16 vCPUs, summing to 12 min.", "Together these used 7.1 vCPU-hours."]}}